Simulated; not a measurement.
{"formula": "RbBiCu2Cl6", "space_group": "R-3", "property": "refractive index and optical absorption", "method": {"name": "r²SCAN+rVV10 by independent particles, moved to HSE06's gap, without excitons, local fields, phonons or spin–orbit coupling", "program": "dft", "known_error": "In our tests on 54 crystals with direct gaps over 1.2 eV, it missed the refractive index measured below the gap by 3% on average, while Abbe numbers were about a quarter too high, and absorption near the edge was often only half the measured."}, "notes": ["If p, d or f levels of Bi form a band edge, spin–orbit coupling mixes them, which can shrink the spread between polarisations.", "The onsets share the error of HSE06's gap. In our tests on 56 compounds of Tl, Pb or Bi, HSE06 without spin–orbit coupling missed the measured gap by 0.5 eV on average, and was usually too wide.", "Coordinates of k are in the reciprocal axes of the conventional cell.", "The remaining notes are on the crystal's structure and ground state.", "r²SCAN binds monovalent Cu in halides too weakly against divalent Cu and the metal, by 0.3 to 0.5 eV for each Cu atom in our tests against measurement. So it makes the real CuCl, CuBr and CuI unstable, and halides with less Cu too stable.", "r²SCAN+rVV10 puts Cu's and Ag's filled d levels too high, so such a compound's gap is typically 1 to 2 eV too narrow, and can close.", "With spin–orbit coupling a gap in r²SCAN+rVV10 is usually too narrow, so it needn't be nearer the real one than the gap without."], "caution": "Some of these results are doubtful; see the notes after them.", "structure": {"cell": {"a": 6.847, "c": 22.061}, "sites": [["Rb", "3a", 0, 0, 0], ["Bi", "3b", 0, 0, 0.5], ["Cu", "6c", 0, 0, 0.2293], ["Cl", "18f", 0.0037, 0.3519, 0.9035]], "relaxed_in": "r²SCAN+rVV10", "starting_structure": "a calculated one from the Alexandria database"}, "values": {"refractive_index_at_long_wavelengths": 1.86, "electronic_permittivity": 3.46, "refractive_index_at_589_nm": 1.93, "refractive_index_at_589_nm_by_polarisation": {"across c": 1.99, "along c": 1.81}, "birefringence_at_long_wavelengths": 0.143, "birefringence_at_589_nm": 0.179, "abbe_number": 15, "onset_of_direct_absorption_at_1_per_μm_eV": 3.57, "onset_above_band_gap_eV": 0.06, "onset_of_direct_absorption_at_10_per_μm_eV": 3.87, "direct_absorption_at_589_nm_per_μm": 0, "efficiency_of_an_ideal_solar_cell_0.5_μm_thick_by_direct_absorption_percent": 1.0}, "ground_state": {"method": "r²SCAN+rVV10", "program": "dft", "energy_above_hull_meV_per_atom": 72, "magnetic_order": "none"}, "notes_on_the_results": {"notes": ["Every transition is moved up by 1.26 eV, which makes the least direct gap 3.57 eV, as in HSE06. The band gap in HSE06 is 3.50 eV, and without phonons nothing is absorbed between the two.", "The transition across r²SCAN+rVV10's least direct gap, at the zone-boundary point k = (0, 0, 1.5), is allowed: its Kane energy 2|p|²/m is 1.04 eV, as a mean over polarisations (1.6 across c and 0.00 along c). That is summed over the 2 transitions within about 0.03 eV of the lowest.", "Some polarisation reaches 1 per μm at 3.57 eV, and at 3.79 eV all of them do, a spread of 0.22 eV. By axis, it is first reached at 3.57 eV across c and 3.79 eV along c.", "Up to 11 eV, the mean ε₂, smoothed by 0.1 eV, has peaks of 4.2 at 4.2 eV, 4.1 at 6.5 eV, 5.5 at 7.9 eV and 2.7 at 9.9 eV.", "Spin–orbit coupling, which is left out, narrows the least direct gap by 0.97 eV, and may move the onsets by as much. The Abbe number would be lower, with the edge so near to blue light. A solar cell's efficiency could be far from this one."]}, "run_times": {"this_property": ["HSE06 single point with band energies (10 atoms, 36 k-points, bands at 4 k-points): 26 s on 16 vCPUs (Intel Xeon).", "r²SCAN+rVV10 single point with independent-particle optics (10 atoms, 4×4×4 k-mesh, 105 bands, k·p interpolation between the k-points): 99 s on 4 vCPUs (Intel Xeon).", "r²SCAN+rVV10 single point with independent-particle optics (10 atoms, 4×4×4 k-mesh, 1 k-point for the optics, 20 empty bands): 76 s on 4 vCPUs (Intel Xeon).", "Together these used 19 vCPU-minutes."]}}